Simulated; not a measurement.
{"material": "amorphous SiO₂/largely crystalline HfO₂ with an oxide layer of 75% Cs and 25% Pb", "family": "dipole layers between amorphous silica and largely crystalline hafnia", "design": {"dopant": "Cs", "codopant": "Pb", "share": 25}, "added_cations_1e14_per_cm2": {"Cs": 5.44, "Pb": 1.81}, "method": "Learned potentials made this structure. NEP89 quenched the two films, and PET-MAD relaxed them, and then, with every mass set to 25 u, melted the middle of the stack at 5000 K, held it at 3200 K for 4.5 ps, cooled it to 1400 K in 9 ps and then to 100 K, and relaxed it. r²SCAN at 500 eV (PAW, Γ point, dipole correction) then relaxed it for up to 12 steps, towards 0.12 eV/Å. Atoms tagged 0 stayed where the potentials put them, and those tagged 2 moved as one body. The undoped stacks' and crystalline oxides' values were calculated beforehand in the DFT code, with the same PAW files. A threshold shift is the vacuum step of a blank, which is the same stack with a layer of HfO₂, less this stack's.", "check_against_measurements": "This method missed its check: for six elements, differences between mean shifts were 0.32 V off, where 0.25 was allowed and predicting no change gives 0.44. That supports a large change's direction, and not its size. The other quantities are unchecked. No measured shift was compared for Cs. No measured shift was compared for Pb.", "limits": "There is no silicon channel, gate metal or fixed charge, and the layer was put at the interface by hand. The potentials have no explicit long-range electrostatics. PET-MAD's energies favour large dipoles more than r²SCAN's do, so it probably exaggerates differences between layers. The slab's free faces can set its gap. The melt's height is fixed by an assumed volume for each oxide, which the added thickness mostly repeats.", "note": "This is one small glass. Its step scatters from glass to glass by 0.6 to 1.2 V, depending on the layer, so only the mean of many is a prediction. A state's shares are as the DFT code divides it among the atoms, and another division would give other shares.", "zero_of_the_shifts": "The blank only adds HfO₂ to HfO₂, which should shift nothing, yet its vacuum step lies 0.26 ± 0.05 V from that of the stack with no layer, for an unknown cause. So the zero of these shifts is unsure by about that much, and those from the blank were mostly more negative than the measured ones.", "threshold_shift_of_all_cells_V": {"mean": -2.036, "standard_error": 0.105, "cells": 127, "mean_from_the_stack_with_no_layer": -1.767}, "r2SCAN": {"vacuum_step_hafnia_less_silica_eV": 1.611, "slab_gap_eV": 2.52, "highest_filled_state_shares": {"O": 0.95, "Si": 0.0, "Hf": 0.05, "Pb": 0.0, "Cs": 0.0}, "lowest_empty_state_shares": {"O": 0.67, "Si": 0.29, "Hf": 0.0, "Pb": 0.0, "Cs": 0.04}, "threshold_shift_V": -3.251, "largest_force_left_eV_per_angstrom": 0.108, "dopants": {"Cs": {"effective_coordination_number": 5.02, "oxygen_bond_angstrom": 3.059, "share_of_its_oxygens_on_Si": 0.62, "share_of_its_oxygens_on_Hf": 0.41}, "Pb": {"effective_coordination_number": 3.58, "oxygen_bond_angstrom": 2.279, "share_of_its_oxygens_on_Si": 0.12, "share_of_its_oxygens_on_Hf": 0.88}}, "Si_O_Si_bridges": 46, "oxygens_on_one_Si": 4, "O_O_bonds": 0}, "HSE06_on_that_structure": {"vacuum_step_hafnia_less_silica_eV": 1.597, "slab_gap_eV": 3.42}, "structure_from_the_learned_potentials": {"cell_angstrom": [10.5, 10.5, 30.0], "elements": "O O Si O Si O Si O O O O Si O Si O O Si O O O O O O Si O O O O Si O O O Si Si Si O O Si O O Si O Si O O Si Si O O Si O Si Si O Si Si O O O O O O O O O O O Si O O Si Si O O Hf Hf O O O Hf Hf O O O O Hf Hf O Hf O Hf Hf O O O O O O O Hf Hf O O O O O O O O O Hf Hf O O O Hf Hf O O Hf O Hf O O O O Hf O Hf Hf O Hf Hf O O O O O Hf O Hf O O O O O O Pb O Cs Cs Cs Cs O Cs Pb Cs", "tags": "0000110011101101010100000011000010000101101100111010111101000110010010101112212211121221222121112122111121111221121212222122211122211222121212211111111111111", "positions_angstrom": [[2.664, 7.051, 7.365], [5.564, 3.476, 7.836], [6.219, 0.589, 6.866], [2.446, 10.055, 8.776], [5.844, 3.724, 11.05], [6.335, 0.957, 10.534], [6.163, 3.412, 6.336], [1.375, 8.033, 5.332], [8.137, 9.503, 11.476], [7.069, 6.673, 9.954], [0.15, 7.578, 12.105], [8.824, 4.387, 7.154], [5.735, 5.284, 11.53], [6.496, 1.288, 12.137], [7.292, 1.156, 7.978], [0.75, 5.357, 10.832], [5.41, 6.345, 5.842], [4.35, 6.894, 9.811], [6.736, 7.254, 5.533], [0.054, 9.782, 10.029], [0.376, 8.959, 7.584], [8.032, 5.595, 7.834], [9.531, 3.603, 8.394], [0.558, 3.048, 8.416], [3.46, 4.846, 8.415], [6.916, 9.828, 6.132], [5.719, 2.725, 12.357], [7.102, 3.264, 10.077], [0.179, 8.973, 5.985], [4.008, 6.889, 5.148], [3.392, 2.081, 8.436], [5.607, 4.732, 5.518], [0.708, 3.814, 11.338], [7.649, 8.38, 6.324], [3.836, 6.4, 8.292], [9.908, 4.815, 6.013], [5.872, 1.86, 5.869], [9.391, 10.414, 10.928], [5.21, 6.528, 7.441], [1.509, 7.725, 9.77], [9.495, 2.016, 12.801], [7.77, 8.082, 7.934], [5.706, 6.759, 10.736], [9.582, 6.939, 9.604], [9.162, 8.438, 5.686], [3.307, 0.58, 7.814], [8.19, 6.834, 8.839], [10.176, 0.643, 12.18], [9.702, 3.322, 11.835], [0.934, 4.253, 5.908], [1.658, 3.477, 12.577], [4.21, 3.451, 8.7], [7.404, 1.695, 9.523], [5.958, 10.426, 12.806], [1.115, 9.11, 9.0], [6.912, 9.051, 12.546], [0.987, 2.714, 5.286], [4.467, 3.415, 10.282], [1.383, 4.032, 7.437], [1.86, 5.415, 5.274], [4.829, 0.07, 7.562], [1.067, 2.958, 9.954], [8.836, 1.169, 10.038], [2.594, 0.757, 6.359], [7.766, 3.491, 6.354], [7.915, 1.651, 12.805], [0.278, 0.039, 5.479], [2.464, 6.873, 5.745], [5.851, 7.974, 11.803], [0.528, 1.597, 7.668], [0.329, 6.951, 10.681], [1.073, 1.298, 6.138], [6.65, 0.144, 17.271], [9.868, 1.725, 18.94], [0.456, 5.486, 16.638], [2.429, 8.685, 24.431], [0.958, 8.688, 23.037], [4.451, 4.975, 19.033], [8.929, 8.696, 22.83], [2.431, 1.683, 24.43], [8.945, 8.506, 20.651], [2.56, 10.253, 20.502], [10.339, 7.078, 21.239], [1.283, 10.436, 24.852], [1.437, 6.902, 17.519], [2.43, 5.181, 24.428], [10.347, 3.434, 23.315], [10.038, 2.235, 14.28], [7.684, 5.186, 24.415], [3.728, 6.934, 24.801], [5.093, 6.935, 23.325], [3.528, 1.527, 20.723], [3.727, 10.434, 24.806], [7.01, 7.481, 17.095], [10.207, 8.494, 19.062], [7.8, 10.13, 20.126], [8.93, 1.685, 22.833], [4.859, 6.942, 21.246], [0.962, 5.184, 23.032], [5.091, 10.435, 23.328], [3.564, 5.438, 20.69], [7.108, 2.132, 20.046], [4.644, 3.472, 21.151], [4.74, 1.782, 18.976], [3.675, 8.689, 22.845], [7.916, 7.076, 19.775], [6.989, 4.433, 18.122], [10.061, 3.198, 21.068], [5.019, 0.059, 21.191], [6.205, 8.686, 23.032], [5.094, 3.434, 23.325], [1.282, 3.104, 14.859], [2.046, 2.276, 19.688], [6.207, 1.683, 23.038], [2.652, 7.322, 20.057], [10.348, 6.935, 23.314], [6.15, 0.176, 19.153], [8.98, 6.938, 24.783], [6.537, 10.433, 24.85], [7.682, 8.686, 24.417], [8.933, 5.187, 22.83], [0.8, 6.772, 19.502], [1.283, 3.435, 24.852], [8.978, 10.438, 24.793], [3.679, 1.682, 22.844], [1.696, 4.941, 20.094], [0.476, 3.423, 19.29], [2.631, 1.812, 14.816], [7.685, 1.684, 24.421], [10.345, 10.438, 23.318], [3.727, 3.431, 24.801], [8.911, 1.492, 20.69], [8.03, 6.1, 18.049], [6.207, 5.186, 23.031], [6.538, 3.439, 24.846], [1.286, 6.932, 24.846], [4.95, 9.099, 19.036], [8.978, 3.437, 24.786], [3.96, 8.74, 20.686], [3.679, 5.181, 22.844], [5.772, 3.487, 19.374], [0.961, 1.686, 23.036], [6.539, 6.937, 24.844], [10.14, 10.403, 21.164], [0.844, 3.491, 16.92], [1.369, 5.139, 14.885], [10.038, 5.269, 18.643], [7.988, 9.178, 16.302], [9.151, 6.066, 16.275], [4.27, 7.116, 17.034], [0.736, 9.598, 14.637], [8.572, 5.873, 13.474], [2.901, 6.275, 12.857], [7.436, 8.526, 13.922], [2.914, 0.968, 11.724], [0.952, 10.468, 18.882], [5.324, 2.192, 15.751]]}, "structure_after_r2SCAN": {"cell_angstrom": [10.5, 10.5, 30.0], "elements": "O O Si O Si O Si O O O O Si O Si O O Si O O O O O O Si O O O O Si O O O Si Si Si O O Si O O Si O Si O O Si Si O O Si O Si Si O Si Si O O O O O O O O O O O Si O O Si Si O O Hf Hf O O O Hf Hf O O O O Hf Hf O Hf O Hf Hf O O O O O O O Hf Hf O O O O O O O O O Hf Hf O O O Hf Hf O O Hf O Hf O O O O Hf O Hf Hf O Hf Hf O O O O O Hf O Hf O O O O O O Pb O Cs Cs Cs Cs O Cs Pb Cs", "tags": "0000110011101101010100000011000010000101101100111010111101000110010010101112212211121221222121112122111121111221121212222122211122211222121212211111111111111", "positions_angstrom": [[2.664, 7.051, 7.365], [5.564, 3.476, 7.836], [6.219, 0.589, 6.866], [2.446, 10.055, 8.776], [5.869, 3.733, 11.041], [6.367, 0.965, 10.547], [6.163, 3.412, 6.336], [1.375, 8.033, 5.332], [8.152, 9.51, 11.456], [7.096, 6.701, 9.962], [0.134, 7.506, 12.041], [8.824, 4.387, 7.154], [5.747, 5.301, 11.495], [6.562, 1.313, 12.151], [7.292, 1.156, 7.978], [0.83, 5.313, 10.75], [5.41, 6.345, 5.842], [4.366, 6.906, 9.786], [6.736, 7.254, 5.533], [0.052, 9.759, 10.019], [0.376, 8.959, 7.584], [8.032, 5.595, 7.834], [9.531, 3.603, 8.394], [0.558, 3.048, 8.416], [3.46, 4.846, 8.415], [6.916, 9.828, 6.132], [5.777, 2.749, 12.351], [7.122, 3.271, 10.053], [0.179, 8.973, 5.985], [4.008, 6.889, 5.148], [3.392, 2.081, 8.436], [5.607, 4.732, 5.518], [0.778, 3.779, 11.295], [7.649, 8.38, 6.324], [3.836, 6.4, 8.292], [9.908, 4.815, 6.013], [5.872, 1.86, 5.869], [9.416, 10.418, 10.936], [5.21, 6.528, 7.441], [1.525, 7.708, 9.734], [9.58, 2.031, 12.803], [7.77, 8.082, 7.934], [5.72, 6.781, 10.722], [9.631, 6.881, 9.518], [9.162, 8.438, 5.686], [3.307, 0.58, 7.814], [8.2, 6.832, 8.838], [10.22, 0.653, 12.156], [9.774, 3.32, 11.794], [0.934, 4.253, 5.908], [1.768, 3.406, 12.474], [4.21, 3.451, 8.7], [7.427, 1.692, 9.532], [6.015, 10.455, 12.82], [1.118, 9.104, 9.006], [6.921, 9.061, 12.517], [0.987, 2.714, 5.286], [4.496, 3.411, 10.271], [1.383, 4.032, 7.437], [1.86, 5.415, 5.274], [4.829, 0.07, 7.562], [1.11, 2.916, 9.915], [8.865, 1.158, 10.008], [2.594, 0.757, 6.359], [7.766, 3.491, 6.354], [7.984, 1.683, 12.802], [0.278, 0.039, 5.479], [2.464, 6.873, 5.745], [5.83, 8.034, 11.741], [0.528, 1.597, 7.668], [0.35, 6.889, 10.628], [1.073, 1.298, 6.138], [7.19, 0.247, 16.935], [10.444, 1.821, 18.66], [1.03, 5.531, 16.4], [3.055, 8.77, 24.104], [1.585, 8.773, 22.71], [5.024, 5.043, 18.686], [9.556, 8.782, 22.503], [3.057, 1.768, 24.103], [9.508, 8.562, 20.34], [3.19, 10.348, 20.286], [10.969, 7.191, 20.902], [1.91, 10.522, 24.524], [2.052, 6.986, 17.157], [3.056, 5.266, 24.101], [10.973, 3.52, 22.988], [10.176, 2.319, 14.238], [8.31, 5.272, 24.088], [4.354, 7.019, 24.474], [5.719, 7.021, 22.998], [4.155, 1.62, 20.425], [4.353, 10.52, 24.479], [7.632, 7.589, 16.832], [10.714, 8.511, 18.689], [8.408, 10.214, 19.797], [9.556, 1.771, 22.506], [5.474, 7.027, 20.904], [1.588, 5.269, 22.705], [5.717, 10.521, 23.0], [4.181, 5.53, 20.369], [7.703, 2.219, 19.708], [5.275, 3.575, 20.82], [5.339, 1.883, 18.651], [4.302, 8.775, 22.518], [8.438, 7.13, 19.555], [7.6, 4.578, 17.817], [10.649, 3.288, 20.773], [5.663, 0.154, 20.846], [6.832, 8.772, 22.704], [5.72, 3.52, 22.998], [1.542, 3.02, 14.725], [2.642, 2.361, 19.419], [6.834, 1.769, 22.711], [3.27, 7.431, 19.718], [10.975, 7.021, 22.986], [6.746, 0.27, 18.846], [9.607, 7.024, 24.456], [7.163, 10.519, 24.522], [8.309, 8.772, 24.09], [9.56, 5.273, 22.503], [1.421, 6.879, 19.191], [1.909, 3.521, 24.524], [9.605, 10.524, 24.466], [4.306, 1.768, 22.517], [2.31, 5.05, 19.752], [1.074, 3.506, 19.025], [2.788, 1.617, 14.63], [8.311, 1.77, 24.094], [10.971, 10.524, 22.991], [4.354, 3.516, 24.474], [9.48, 1.586, 20.391], [8.65, 6.232, 17.809], [6.834, 5.272, 22.704], [7.164, 3.524, 24.519], [1.912, 7.018, 24.519], [5.535, 9.201, 18.69], [9.604, 3.522, 24.459], [4.586, 8.824, 20.369], [4.306, 5.267, 22.517], [6.382, 3.589, 19.055], [1.588, 1.772, 22.709], [7.165, 7.023, 24.517], [10.768, 10.484, 20.797], [1.293, 3.491, 16.736], [1.951, 5.001, 14.7], [10.63, 5.384, 18.359], [8.475, 9.303, 15.934], [9.785, 6.201, 15.976], [4.921, 7.187, 16.72], [1.536, 9.408, 15.204], [8.599, 5.826, 13.541], [2.944, 6.477, 12.747], [7.401, 8.463, 13.872], [2.971, 0.845, 11.786], [1.502, 10.559, 18.775], [5.449, 2.167, 15.653]]}, "run_times": ["melt and quench of 2 cells with the learned potential PET-MAD, 64 runs (157 atoms): 2,016 to 4,639 s each on 4 vCPUs (AMD EPYC, Intel Xeon).", "r²SCAN relaxation, 127 runs (157 atoms): 111 to 1,214 s each on 16 vCPUs (AMD EPYC, Intel Xeon).", "HSE06 single point, 4 runs (157 atoms): 427 to 659 s each on 16 vCPUs (AMD EPYC)."]}